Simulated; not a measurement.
{"formula": "Sc2O3", "space_group": "R-3c", "property": "Bader charges", "method": {"name": "r²SCAN, with Bader's analysis of the density", "program": "our DFT code", "known_error": "In our tests on over 100 crystals, our DFT code's and VASP's mean charges of an element differed by 0.01 e in the median, and by about 0.3 e at most, in perchlorates, where our DFT code's match a calculation with all the electrons."}, "notes": ["A Bader charge is not an oxidation state: in a salt it's usually smaller, and in an alloy it also counts how the atoms share the space.", "Our own script averages the atoms' charges, and gives any maximum of the density on a bond between two like atoms of a non-metal or metalloid to those atoms.", "The remaining notes are on the crystal's structure and ground state.", "The gap in r²SCAN is typically 20 to 30% too narrow, by our tests."], "caution": "The crystal's structure or ground state is in some doubt; see the notes after the results.", "structure": {"cell": {"a": 5.333, "c": 14.222}, "sites": [["Sc", "12c", 0, 0, 0.1441], ["O", "18e", 0.2992, 0, 0.25]], "relaxed_in": "r²SCAN", "starting_structure": "a calculated one from the Materials Project"}, "values": {"mean_charges_e": {"Sc": 2.09, "O": -1.4}, "mean_basin_volumes_Å3": {"Sc": 8.5, "O": 13.8}}, "ground_state": {"method": "r²SCAN", "program": "our DFT code", "energy_above_hull_meV_per_atom": 37, "magnetic_order": "none"}, "notes_on_the_results": {"notes": ["The remaining notes are on the crystal's structure and ground state.", "The crystal lies 37 meV per atom above another structure of this formula, a measured one (COD 4501808) in space group Ia-3."]}, "run_times": {"this_property": ["Our DFT code, r²SCAN single point with Bader charges (10 atoms, 7×7×7 k-mesh): 9 s on 4 vCPUs (AMD EPYC)."]}}